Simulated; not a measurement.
{"fragment": "SiH4", "formula": "SiH4", "covered_by": "iPr-amd*, 2 in the cell, or 1.3 a nm²", "abbreviations": {"iPr-amd": "N,N'-diisopropylacetamidinate, C8H17N2"}, "face": "CoSi₂(111)", "about": "Part of a network of reactions for the thermal atomic layer deposition of CoSi2 on itself. The slab was cut from the crystal at rev-vdW-DF2's lattice (a = 5.349 Å), and is 10.7 Å thick, with its lowest 50% of atoms held and Si outermost. In rev-vdW-DF2 it had the lowest surface energy of 18 endings of 9 low-index faces that aren't polar, each in its smallest cell, at chemical potentials midway between those of the film's equilibria with its two neighbouring solids. In rev-vdW-DF2's tests of this slab with Cl, CO and an adatom, a finer k-mesh than the energies' moved an energy of adsorption by up to 0.02 eV (1.6%), a wider cell (where the site was the same) by 0.01 eV (1.2%), and more held layers by 0.09 eV (7.5%), where the percentages are of those energies' mean size.", "method": "Plane-wave PAW DFT in our DFT code. rev-vdW-DF2 made the structures and vibrations, from starts that learned potentials proposed, and r²SCAN+rVV10, optB88-vdW and RPBE are single points on those structures. optB88-vdW is close kin to rev-vdW-DF2, so their agreement shows little. RPBE has no dispersion, so it binds large fragments too weakly, to the slab and to each other. A star marks what is adsorbed. Energies are electronic, with no zero-point energy unless they say so. PET-MAD ran with D3 dispersion. The slab is Co48Si96, with its lowest 72 atoms held, in a cell of 1.49 nm² by 32.5 Å, with a dipole correction. Its k-mesh is 2×2 shifted for structures and 3×3 shifted for energies, which are extrapolated from a Gaussian smearing of 0.2 eV. Each energy had a search for lower electronic states. rev-vdW-DF2's also tested for a magnet, and the other methods have spin only where it found one. In a bond or a structure the slab's atoms are marked (s) and the layer's (l), and z is from the slab's highest atom under the layer alone. Atoms count as bonded within 1.22 times the sum of their covalent radii plus 0.1 Å, and hollows of different stacking aren't told apart. Wavenumbers are with the slab held still, so by the reduced mass the stretch of a bond to one of its atoms is too low, by up to about half where that atom is much the lighter. The layer is held still too, so the stretch of a heavy atom's bond to one of its light atoms can be several times too low. The layer's copies are spectators, and whatever the equation names is added to them. Every structure has that same count, which stay whole on the slab but are arranged anew, and its energy is taken against the layer alone, as its own search arranged it, which needn't be the lowest way. What is added can squeeze the spectators into the rest of a small cell, which can cost more than on a wide face at this coverage. Only a metal atom that is added, bare or in a complex, may bond to spectators, and not if one of its ligands is their like. Any other bond to one counts as another species, and so as another step. Whether such a layer would form, or last at a process's temperature, isn't tested here.", "the_layer_alone_in_rev-vdW-DF2": {"copies_by_their_bonds": {"N to 1 Co; N to 1 Si": 2}}, "known_errors": ["Against 9 binding energies of H, O and small molecules on Ru, Rh and Ir, derived from measurements, the mean absolute error was 0.33 eV (29% of the mean size) in rev-vdW-DF2, 0.49 (43%) in r²SCAN+rVV10, 0.33 (29%) in optB88-vdW and 0.29 (25%) in RPBE. In rev-vdW-DF2, all of them were too strong. RPBE's error is mostly that of NH₃ and two alkanes, which it binds too weakly or not at all. In rev-vdW-DF2, 7 differences between them of over 0.2 eV (0.61 on average) were 25% off, and 100% had the right sign. So rev-vdW-DF2 missed our pass mark (0.2 eV and 25%, with differences under 50% off and 85% right in sign). Trends between faces are barely tested. No measured case had a halogen, a precursor or a large ligand, or was on Mo or a compound.", "That check is of clean faces. Among spectators only two values were checked, water's binding among O on Ru and CO's barrier to burning among O on Rh (with 0.44 of a layer, against the measured 0.5), and the mean absolute error was 0.18 eV (20% of the mean size) in rev-vdW-DF2, 0.33 (37%) in r²SCAN+rVV10, 0.18 (21%) in optB88-vdW and 0.27 (30%) in RPBE. These are too few for a pass.", "A lower arrangement may exist. A fragment that is no step's reactant has seldom had such a start.", "Of 161 random states and tops on covered faces, a search twice as long from another seed found one lower by over 0.1 eV for 29 (18%), by 1.12 eV at most, and only a higher one for 25. It found one for 1 of the 2 that had none.", "In 14 random cases with no spin in the narrower cells, VASP's r²SCAN+rVV10 gave the saddles' heights over their two ends within 0.008 eV of this program's on average (1.0% of their mean size), and 0.04 eV at worst."], "search": "The learned potential PET-MAD relaxed 56 starts, and then 32 changes to the lowest. The starts brought the free molecule down onto the layer or into a hole in it, or took its poses from the clean face, so a lower form may lie behind a barrier. Another learned potential relaxed the lowest again. DFT relaxed 4 of the proposed structures.", "reaction": "SiH4(g) → SiH4*", "its_energy_eV": {"covered": {"rev-vdW-DF2": -0.24, "r²SCAN+rVV10": -0.24, "optB88-vdW": -0.34, "RPBE": 0.18, "range": "0.52 eV, 208% of their mean size (0.10 eV without RPBE)", "signs": "differ, but only by RPBE's"}, "clean": {"rev-vdW-DF2": -0.21, "r²SCAN+rVV10": -0.21, "optB88-vdW": -0.26, "RPBE": 0.09}}, "rise_from_the_clean_face_eV": {"rev-vdW-DF2": -0.03, "r²SCAN+rVV10": -0.03, "optB88-vdW": -0.07, "RPBE": 0.09, "range": "0.16 eV, of values near zero (0.04 eV without RPBE)", "signs": "differ, but only by RPBE's"}, "in_rev-vdW-DF2": {"bonded": "it lies clear of the slab", "bonded_on_the_clean_face": "no bond to the slab", "bonds_to_the_slab_Å": "none, and the nearest contact is 3.64 Å", "own_bonds_Å": {"Si1–H2": 1.49, "Si1–H3": 1.49, "Si1–H4": 1.49, "Si1–H5": 1.49}, "bader_charge_e": -0.0, "bader_charges_e": {"Si1": 2.62, "H2": -0.66, "H3": -0.66, "H4": -0.65, "H5": -0.65}, "work_function_eV": {"the_layer_alone": 3.42, "with_it": 3.48}, "wavenumbers_cm-1": "42 52 72 92 125 164 878 880 883 945 947 2161 2168 2178 2182", "to_the_nearest_spectators_Å": ["H4–H(l) 2.63", "Si1–H(l) 3.12"], "structure_Å": "Si1 0.00 0.00 4.37; H2 0.53 -1.12 5.19; H3 -0.82 0.89 5.24; H4 -0.85 -0.53 3.26; H5 1.14 0.78 3.80; H(l) -3.38 -0.95 2.69; H(l) 2.46 -1.49 3.18"}, "notes": ["Some of the clean face's values are from a cell of another width."], "run_times": ["a search for a fragment's layers with the learned potential PET-MAD (279 atoms): 5,493 s on 16 vCPUs (AMD EPYC).", "anneals by molecular dynamics, and relaxations with a learned potential, and not DFT (198 atoms): 154 s on one shared H100.", "relaxations with a learned potential, and not DFT, 2 runs (198 to 203 atoms): 2 to 3 s each on one shared H100.", "rev-vdW-DF2 relaxation of a slab in our DFT code, 8 runs (198 to 203 atoms): 167 to 1,067 s each on 16 vCPUs (AMD EPYC, Intel Xeon).", "rev-vdW-DF2 single point on a slab in our DFT code, with a search for lower electronic states, 2 runs (198 atoms): 123 to 1,160 s each on 16 vCPUs (AMD EPYC, Intel Xeon).", "a search for a fragment's poses with the learned potential PET-MAD (149 atoms): 226 s on 16 vCPUs (AMD EPYC).", "a search for a fragment's poses among spectators with the learned potential PET-MAD (203 atoms): 799 s on 16 vCPUs (Intel Xeon).", "r²SCAN+rVV10 single point on a slab in our DFT code, with a search for lower electronic states (198 atoms): 424 s on 16 vCPUs (AMD EPYC).", "optB88-vdW single point on a slab in our DFT code, with a search for lower electronic states (198 atoms): 116 s on 16 vCPUs (AMD EPYC).", "RPBE single point on a slab in our DFT code, with a search for lower electronic states (198 atoms): 100 s on 16 vCPUs (AMD EPYC).", "rev-vdW-DF2 single point on a slab in our DFT code, with a search for lower electronic states (203 atoms): 1,438 s on 32 vCPUs (Intel Xeon).", "rev-vdW-DF2 force constants of an adsorbate by finite differences in our DFT code (203 atoms): 2,931 s on 16 vCPUs (Intel Xeon).", "r²SCAN+rVV10 single point on a slab in our DFT code, with a search for lower electronic states (203 atoms): 348 s on 32 vCPUs (Intel Xeon).", "optB88-vdW single point on a slab in our DFT code, with a search for lower electronic states (203 atoms): 237 s on 32 vCPUs (Intel Xeon).", "RPBE single point on a slab in our DFT code, with a search for lower electronic states (203 atoms): 112 s on 32 vCPUs (AMD EPYC)."]}